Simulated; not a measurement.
{"formula": "Li3GeF7", "space_group": "Cm", "property": "orbital make-up of the electronic states", "method": {"name": "r²SCAN, with Löwdin's projections of the states", "program": "our DFT code", "known_error": "In our tests on 61 crystals, our DFT code and VASP agreed within 0.05 eV on a centre and 1 point on a share nine times in ten, but another choice of orbitals often changes a share by 10 to 60% of itself, and typically moves a centre by 0.1 eV, or by 0.3 for an early metal's d and 0.7 for a metal's p."}, "notes": ["Our DFT code projects the states on free atoms' orbitals, made orthogonal by Löwdin's method, and our own script averages over energy, so counts and shares are approximate.", "A shell's centre is the mean energy of the middle 80% of its filled states, over all its element's atoms, and its marks are the means around their 10% and 90% points. Its count includes its share of the bonds, so a formally empty shell has one too.", "What a shell has below the lowest energy that is counted, as in the 2s bands of N, O and F, is left out, so its count can be short.", "Energies are from the valence-band top, and states are counted down to −12 eV, or −17 for Ge 4s. A shell may have gaps between its marks, so its centre is a mean and needn't be a level. Weight in a distant band can pull a mark far out, and the centre too.", "The shares of the highest filled and the lowest empty state are means over any states that are degenerate with them. Those within 0.3 eV can differ, since a flatter band nearby can outweigh that state.", "The remaining notes are on the crystal's structure and ground state.", "The gap of a halide in r²SCAN is typically 25 to 35% too narrow, by our tests."], "caution": "Some of these results are doubtful; see the notes after them.", "structure": {"cell": {"a": 6.927, "b": 7.393, "c": 5.07, "beta": 103.28}, "sites": [["Li", "2a", 0, 0, 0], ["Li", "4b", 0.136, 0.2232, 0.6466], ["Ge", "2a", 0.5023, 0, 0.074], ["F", "2a", 0.0397, 0, 0.6592], ["F", "2a", 0.2721, 0, 0.1736], ["F", "2a", 0.7272, 0, 0.9491], ["F", "4b", 0.099, 0.3259, 0.3106], ["F", "4b", 0.4154, 0.1758, 0.8216]], "relaxed_in": "r²SCAN", "starting_structure": "a calculated one from the Alexandria database"}, "values": {"filled_shells": {"Ge 4s": {"electrons_per_atom": 0.5, "centre_eV": -7.36, "lower_mark_eV": -7.4, "upper_mark_eV": -7.3}, "Ge 4p": {"electrons_per_atom": 0.7, "centre_eV": -4.63, "lower_mark_eV": -4.8, "upper_mark_eV": -3.6}, "F 2p": {"electrons_per_atom": 5.7, "centre_eV": -2.24, "lower_mark_eV": -4.7, "upper_mark_eV": -0.5}}, "shares_within_0.3_eV_of_the_valence_band_top_percent": {"F 2p": 99, "the rest": 1}, "shares_within_0.3_eV_of_the_conduction_band_bottom_percent": {"Ge 4s": 30, "F 2p": 17, "the rest": 53}, "shares_of_the_highest_filled_state_percent": {"F 2p": 99, "the rest": 1}, "shares_of_the_lowest_empty_state_percent": {"Ge 4s": 27, "F 2p": 14, "the rest": 59}}, "ground_state": {"method": "r²SCAN", "program": "our DFT code", "energy_above_hull_meV_per_atom": 72, "magnetic_order": "none"}, "notes_on_the_results": {"notes": ["The rest of the states lies in shells that aren't named, such as most elements' outer s, or in no orbital, as between the atoms. At the conduction-band bottom it is so large that the named shells are a poor description. Most metals' empty p shells aren't projected on, so their neighbours' counts and shares take in part of that weight."]}, "run_times": {"this_property": ["Our DFT code, r²SCAN single point with density of states (11 atoms, 5×5×5 k-mesh, 11×11×11 k-mesh for the density of states): 46 s on 16 vCPUs (Intel Xeon)."]}}